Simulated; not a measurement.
{"formula": "Y2Te3", "space_group": "Fddd", "property": "band gap under pressure", "method": {"name": "r²SCAN+rVV10, from cells of slightly less and more volume with the shape and atoms relaxed, at 0 K", "program": "dft", "known_error": "In our tests of r²SCAN on nine mostly stiff crystals without moments, the gap's dE/d ln V was on average 1.0 eV from the measured one and its dE/dP 7 meV per GPa, though a soft crystal's error per GPa can be many times that."}, "notes": ["The slopes leave out spin–orbit coupling, which can change them.", "The remaining notes are on the crystal's structure and ground state.", "Without spin–orbit coupling, a narrow gap in r²SCAN+rVV10 of a compound of Sb, Te, Hg or Tl can be too wide as well as too narrow.", "With spin–orbit coupling a gap in r²SCAN+rVV10 is usually too narrow, so it needn't be nearer the real one than the gap without."], "caution": "The crystal's structure or ground state is in some doubt; see the notes after the results.", "values": {"gap_slope_with_pressure_meV_per_GPa": -126, "gap_slope_with_log_volume_eV": 4.44, "least_direct_gap_slope_with_log_volume_eV": 4.63, "hydrostatic_bulk_modulus_GPa": 35.2}, "structure": {"origin_choice": 2, "cell": {"a": 8.683, "b": 12.256, "c": 26.016}, "sites": [["Y", "16g", 0.125, 0.125, 0.042], ["Y", "16g", 0.125, 0.125, 0.3755], ["Te", "16e", 0.3774, 0.125, 0.125], ["Te", "32h", 0.1242, 0.3757, 0.2081]], "relaxed_in": "r²SCAN+rVV10", "starting_structure": "a calculated one from the Materials Project"}, "ground_state": {"method": "r²SCAN+rVV10", "program": "dft", "energy_above_hull_meV_per_atom": 0, "band_gap_eV": 0.87, "band_gap_with_spin_orbit_eV": 0.57, "magnetic_order": "none"}, "notes_on_the_results": {"notes": ["With 2% less and more volume (steps of 0.02 in ln V), and the shape and atoms relaxed, the pressure changes by +0.73 and −0.67 GPa, which is a bulk modulus of 35.2 GPa. Each 1% of volume changes a by 0.41%, b by 0.30% and c by 0.29%.", "The r²SCAN+rVV10 gap changes by −93 meV when squeezed and by +84 meV when stretched, so dE/d ln V is 4.44 eV and dE/dP is −125.9 meV per GPa.", "The least direct gap changes by −95 meV when squeezed and by +90 meV when stretched, so its dE/d ln V is 4.63 eV and its dE/dP is −131.6 meV per GPa.", "The remaining notes are on the crystal's structure and ground state.", "The ground state's band edges weren't searched for again with spin–orbit coupling, so its gap with that may be too wide."]}, "run_times": {"this_property": ["r²SCAN+rVV10 relaxation in a fixed cell, 6 runs (20 atoms, 75 k-points): from 15 s (1 step) to 33 s (4 steps) on 16 vCPUs (AMD EPYC), summing to 2.4 min.", "r²SCAN+rVV10 single point with band energies, 3 runs (20 atoms, bands at 17 k-points): from 13 s (32 k-points) to 15 s (48 k-points) on 16 vCPUs (AMD EPYC), summing to 41 s.", "Together these used 50 vCPU-minutes."]}}